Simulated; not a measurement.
{"formula": "Fe", "space_group": "Fd-3m", "property": "plasma frequency and Fermi velocity", "method": {"name": "r²SCAN", "program": "The DFT code and BoltzTraP2 26.3.1", "known_error": "In our tests on 28 metals, its plasma frequencies missed the measured ones by 13% in the median and were mostly too high, most of all in the magnets Fe and FeSn, at 1.7 and 2.6 times the measured."}, "notes": ["BoltzTraP2 interpolated the bands from 104 irreducible k-points. The sums over the Fermi surface are at 300 K, without spin–orbit coupling. The plasma frequency is Drude's, unscreened. All electrons are taken to have one mean free path λ, which isn't calculated. Correlations that make electrons heavier are left out.", "These are the figures of the magnetic order that is given, and can change much with that order.", "The remaining notes are on the crystal's structure and ground state.", "r²SCAN can give a metal moments that are too large, or that the real one lacks, and can choose the wrong order."], "caution": "The crystal's structure or ground state is in some doubt; see the notes after the results.", "structure": {"origin_choice": 2, "cell": {"a": 6.66}, "sites": [["Fe", "8a", 0.125, 0.125, 0.125], ["Fe", "16d", 0.5, 0.5, 0.5]], "relaxed_in": "r²SCAN", "starting_structure": "a calculated one from the Alexandria database"}, "values": {"plasma_frequency_eV": 5.21, "rms_fermi_velocity_1e5_m_per_s": 7.99, "resistivity_times_mean_free_path_1e-16_ohm_m2": 15.8, "spin_polarisation_of_current_percent": 78}, "measured": ["Measured on Fe (Im-3m): plasma energy 4.09 eV (Drude fit by eye to infrared optical constants).", "Measured on Fe (Im-3m): plasma energy 4.1 eV.", "Measured on Fe (Im-3m): plasma energy 4.09 eV (by Drude fit to optical constants)."], "ground_state": {"method": "r²SCAN", "program": "dft", "energy_above_hull_meV_per_atom": 128, "magnetic_order": "ferromagnetic"}, "notes_on_the_results": {"notes": ["The mean plasma frequency is 4.92 eV for the majority spin and 1.71 eV for the minority spin, which add in squares. In these sums the two spins have 0.13 and 0.07 states per eV and atom, with root-mean-square velocities of 9.45 and 4.36 × 10⁵ m/s. With one relaxation time, the current's spin polarisation is 78%, in favour of the majority spin.", "The remaining notes are on the crystal's structure and ground state.", "Another structure of this formula, a measured one (COD 9006587) in space group Im-3m, lies 128 meV per atom below the crystal."]}, "run_times": {"this_property": ["r²SCAN single point with band energies, 2 runs (6 atoms, 11×11×11 k-mesh, spin-polarised): 24 s (bands at 104 k-points) and 27 s (bands at 45 k-points) on 4 vCPUs (Intel Xeon).", "r²SCAN single point with band energies (6 atoms, 11×11×11 k-mesh, bands at 320 k-points, spin-polarised): 17 s on 16 vCPUs (Intel Xeon).", "BoltzTraP2, band interpolation and Boltzmann transport, 2 runs (6 atoms, 10 bands): 17 s (45 irreducible k-points) and 18 s (104 irreducible k-points) on 4 vCPUs (AMD EPYC).", "Together these used 10 vCPU-minutes."]}}